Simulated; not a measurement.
{"formula": "Co3Zn4", "space_group": "I4/mmm", "property": "orbital make-up of the electronic states", "method": {"name": "r²SCAN, with Löwdin's projections of the states", "program": "our DFT code", "known_error": "In our tests on 61 crystals, our DFT code and VASP agreed within 0.05 eV on a centre and 1 point on a share nine times in ten, but another choice of orbitals often changes a share by 10 to 60% of itself, and typically moves a centre by 0.1 eV, or by 0.3 for an early metal's d and 0.7 for a metal's p."}, "notes": ["Our DFT code projects the states on free atoms' orbitals, made orthogonal by Löwdin's method, and our own script averages over energy, so counts and shares are approximate.", "The remaining notes are on the crystal's structure and ground state.", "r²SCAN puts the magnetic metals Cr, Fe and Co too low in energy beside many of their compounds, so one that has been made can seem unstable, most of all where that element is among its competing phases.", "r²SCAN can give a metal moments that are too large, or that the real one lacks, and can choose the wrong order."], "values": {"filled_shells": null, "shares_at_the_fermi_level_percent": null}, "structure": {"cell": {"a": 2.682, "c": 24.156}, "sites": [["Co", "2a", 0, 0, 0], ["Co", "4e", 0, 0, 0.2792], ["Zn", "4e", 0, 0, 0.1502], ["Zn", "4e", 0, 0, 0.429]], "relaxed_in": "r²SCAN", "starting_structure": "a calculated one from the Alexandria database"}, "ground_state": {"method": "r²SCAN", "program": "our DFT code", "energy_above_hull_meV_per_atom": 70, "magnetic_order": "ferromagnetic"}, "notes_on_the_results": {"notes": ["A run for this analysis departs from the ground state's: the energy differs by over 25 meV per atom. So one of the two isn't converged, or they are in different states. For that reason its figures, which follow, don't count as the crystal's values. Filled states per atom, of the shells that this analysis covers, with their centre, and in brackets their mean energies around the 10% and the 90% mark: Co 3d, 7.9 electrons at −2.55 eV (−4.53 to −0.77); Zn 3d, 10.0 electrons at −7.81 eV (−8.45 to −7.23). Energies are from the Fermi level, and states are counted down to −12 eV, or −17 for Zn 3d. A shell may have gaps between its marks, and a little weight in a distant band can pull either one far out.", "A run for this analysis departs from the ground state's: the energy differs by over 25 meV per atom. So one of the two isn't converged, or they are in different states. For that reason its figures, which follow, don't count as the crystal's values. States at the Fermi level, per eV and per atom of each element: Co 3d 0.686 and Zn 3d 0.006. So the states there are 76% Co 3d, 1% Zn 3d and 24% in other orbitals. All the states, of both spins, per eV and atom: 0.389 at the Fermi level. Below it they average 0.705 over 0.3 eV and 0.713 over 1.5 eV, and above it 0.538 and 0.603. Averaged over about 0.1 eV, the curve that gives those means has 0.711 at its own Fermi level, so the figures at the Fermi level depend much on how the states are smeared and sampled. Within 1.5 eV of the Fermi level, and averaged over about 0.1 eV, that density is highest (1.20) at −1.30 eV. It is lowest (0.33) at the upper end of that range."]}, "run_times": {"this_property": ["Our DFT code, r²SCAN single point with density of states, 2 runs (7 atoms, 25×25×25 k-mesh for the density of states, spin-polarised): 88 s (13×13×13 k-mesh) and 2.8 min (20×20×20 k-mesh) on 16 vCPUs (AMD EPYC)."]}}